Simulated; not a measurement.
{"formula": "CaMn2O4", "space_group": "Pbcm", "property": "sound speeds, the Debye temperature, and rough estimates of the thermal conductivity", "method": {"name": "Christoffel's equation for sound, starting from the crystal as relaxed in SCAN", "program": "VASP 6.6.1", "run_in": "SCAN", "by_quantity": ["Debye temperature, longitudinal speed of sound, transverse speed of sound: SCAN, from the elastic constants"], "in_general": "The elastic constants, from strained cells in the ground state's own method, give the speeds and the Debye temperature. Cahill's model gives the conductivity of a glass, and Slack's formula a rough one for the crystal, with no scattering calculated and the anharmonicity guessed from Poisson's ratio. In our test on 51 measured crystals, with r²SCAN's elastic constants, Slack's was typically off by a factor of 2.6, either way. The ground state's own program gives the stresses. Our own scripts fit the elastic constants to them, and apply the published formulas."}, "values": {"longitudinal_sound_speed_of_a_polycrystal_in_km/s": 7.01, "shear_sound_speed_of_a_polycrystal_in_km/s": 4.07, "Debye_mean_of_the_sound_speeds_in_km/s": 4.49, "highest_sound_speed_in_any_direction_in_km/s": 8.24, "lowest_sound_speed_in_any_direction_in_km/s": 3.74, "acoustic_impedance_of_a_polycrystal_in_MRayl": 33.0, "Debye_temperature_from_the_elastic_constants_in_K": 605, "least_lattice_thermal_conductivity_at_300_K_by_Cahill's_model_in_W/(m_K)": 1.36, "lattice_thermal_conductivity_at_300_K_by_Slack's_formula_in_W/(m_K)": 7.9}, "structure": {"cell": {"a": 3.156, "b": 9.918, "c": 9.644}, "sites": [["Ca", "4d", 0.1799, 0.1474, 0.25], ["Mn", "8e", 0.3003, 0.6129, 0.5683], ["O", "4c", 0.0883, 0.25, 0], ["O", "4d", 0.3101, 0.8167, 0.25], ["O", "8e", 0.3032, 0.5273, 0.1077]], "relaxed_in": "SCAN", "starting_structure": "a measured one from the Crystallography Open Database"}, "notes_on_the_results": {"notes": ["Sound, from the elastic constants by VASP's SCAN: in a polycrystal 7.01 km/s lengthwise and 4.07 in shear, from a bulk modulus of 127 GPa, a shear modulus of 77.9 GPa and a density of 4.71 g/cm³. Its acoustic impedance is 33.0 MRayl.", "The three waves' speeds in km/s are 6.36, 3.88 and 3.74 along a; 6.75, 4.52 and 3.88 along b; 8.24, 4.52 and 3.74 along c. Over all directions they range from 3.74 to 8.24.", "Debye temperature: 605 K, from a mean speed of 4.49 km/s, which is over the single crystal's directions and weights the slowest waves most.", "Cahill's model gives 1.36 W/(m K) at 300 K for the conductivity that its lattice would have as a glass, which is roughly the least that it could have.", "Slack's formula gives 7.9 W/(m K) at 300 K, for 28 atoms in the primitive cell and a Grüneisen parameter of 1.48, which is only guessed from Poisson's ratio, 0.25. No scattering of phonons was calculated."]}, "run_times": {"this_calculation": ["The learned potential PET-OMat, finite-difference Hessian to precondition DFT's relaxation, 7 runs (56 atoms): 14 to 20 s each on 4 vCPUs (AMD EPYC), summing to 2.1 min.", "VASP, SCAN relaxation in a fixed cell for the elastic constants, 7 runs (56 atoms, 45 k-points, spin-polarised): from 62 min (2 steps) to 5.1 h (6 steps) on 32 vCPUs, summing to 22 h.", "Together these used 691 vCPU-hours."]}}